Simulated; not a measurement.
{"formula": "Nb5Te", "space_group": "Cmmm", "property": "optical response and colour of a metal", "method": {"name": "r²SCAN", "program": "dft", "known_error": "In our tests on 21 metals, its reflectance near 633 nm missed the measured one by 4 percentage points in the median, but by 19 to 28 in copper, TiN and AuAl₂, and in an earlier test by 38 in VN."}, "notes": ["The spectrum is that of independent particles, without local fields or spin–orbit coupling. The free electrons' damping isn't calculated, but taken as 0.1 eV. The transitions between bands are smeared by 0.1 eV, and their lifetimes, which would smooth peaks and dips, are left out.", "A reflectance is a flat surface's at normal incidence, and the colour is that of its mirror reflection in daylight. They and ε are means over polarisations. The film is free-standing and has that mean ε, and the sunlight is AM1.5G. The sphere is far smaller than the wavelength, and a value for a range is a mean over photon energy. The dip is the lowest clear local minimum from 390 to 750 nm, and its place is only rough.", "The lowest plasmon is taken as the first energy at which ε₁ rises through zero with an ε₂ under 2, or under 5 if that zero is sharp. The strongest peak of energy loss can lie far higher. Over 8 eV ε₁ often grazes zero, so the plasmon can be many eV wide, and another zero could have counted. Its energy hasn't been tested against measurement."], "values": {"unscreened_plasma_energy_of_free_electrons_eV": 3.95, "least_unscreened_plasma_energy_over_polarisations_eV": 3.72, "polarisation_of_plasmon_and_onset": "along c", "lowest_plasmon_eV": 20.93, "interband_onset_eV": null, "reflectance_percent": {"450 nm": 55, "550 nm": 56, "633 nm": 60, "650 nm": 61}, "permittivity_at_633_nm": {"ε1": -2.6, "ε2": 28}, "dip_in_reflectance": {"wavelength_nm": 400, "reflectance_percent": 53}, "interband_ε2": {"0.5 eV": 82, "0.75 eV": 58, "1 eV": 51, "1.25 eV": 47, "1.5 eV": 41, "2 eV": 27, "3 eV": 20, "5 eV": 13}, "plasmonic_quality_−ε1/ε2_at_633_nm": 0.09, "colour_CIELAB": {"L*": 80, "a*": 2, "b*": 2, "C*": 3}, "sunlight_absorbed_by_an_opaque_piece_percent": 38, "daylight_through_a_10_nm_film_percent": 18, "width_of_hyperbolic_range_eV": 0.0, "absorption_of_a_small_sphere_in_water_um2_per_um3": {"400 to 700 nm": 11, "700 to 1350 nm": 3.4}, "mean_interband_ε2_from_800_to_2500_nm": 53}, "structure": {"cell": {"a": 4.589, "b": 13.768, "c": 3.513}, "sites": [["Nb", "2a", 0, 0, 0], ["Nb", "4i", 0, 0.3278, 0], ["Nb", "4j", 0, 0.1638, 0.5], ["Te", "2c", 0.5, 0, 0.5]], "relaxed_in": "r²SCAN", "starting_structure": "a calculated one from the Alexandria database"}, "ground_state": {"method": "r²SCAN", "program": "dft", "energy_above_hull_meV_per_atom": 75, "magnetic_order": "none"}, "notes_on_the_results": {"notes": ["The free electrons' plasma energy is 3.95 eV (3.7 along a, 3.8 along b and 4.3 along c). The plasmon is given for light polarised along c, where the crystal conducts best. That polarisation's ε₁ first rises through zero at 0.92 eV, but with an ε₂ of 50 that is too damped to count as a plasmon. The lowest zero that is sharp, or has little loss, is the plasmon at 20.93 eV.", "For light polarised along c, the ε₂ of the transitions between bands is already over 1 at 0.3 eV, the lowest energy that is looked at, so no onset is given. A clear window, in which it stays under 1 just above the plasmon, is looked for only where the plasmon lies under 5 eV.", "At 633 nm, depending on the polarisation, it reflects 61% along a, 59% along b and 61% along c, a contrast of 2 points.", "The absorption of a small sphere of it in water has no strong, clear peak between 0.5 and 5 eV, but rises to 40 μm² per μm³ by 5 eV. The sphere's plasmon needs ε₁ near −3.5 and a small ε₂.", "From 3.39 eV to 3.94 eV, ε₁ is negative for one polarisation and positive for another, and that is the widest of several such stretches. But to count as hyperbolic it has to be larger in size than ε₂ in both, and no such range is 0.05 eV wide. Within that stretch it comes nearest at 3.76 eV, where ε is −3.6 + 22i along a, −3.1 + 21i along b and 1.4 + 19i along c."]}, "run_times": {"this_property": ["r²SCAN single point with independent-particle optics (6 atoms, 560 k-points, 58 empty bands): 38 min on 4 vCPUs (AMD EPYC)."]}}